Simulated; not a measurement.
{"formula": "NaTlB2Cl8", "space_group": "R-3", "property": "effective masses", "method": {"name": "r²SCAN+rVV10 without spin–orbit coupling or phonons, as the bare bands' conductivity masses, averaged over each edge's carriers at 300 K", "program": "The DFT code and BoltzTraP2 26.3.1"}, "notes": ["A carrier's mass is the harmonic mean over directions.", "The distance to the next band is the least at one k-point, among the states within 0.1 eV of the edge.", "Spin–orbit coupling on its heavy atoms can change the masses markedly.", "Coordinates of k are in the reciprocal axes of the conventional cell.", "The remaining notes are on the crystal's structure and ground state.", "Without spin–orbit coupling, the gap in r²SCAN+rVV10 of a halide of Tl or Pb is typically about 10% too narrow.", "With spin–orbit coupling a gap in r²SCAN+rVV10 is usually too narrow, so it needn't be nearer the real one than the gap without."], "caution": "Some of these results are doubtful; see the notes after them.", "values": {"electron_mass_mₑ": 2.2, "electron_masses_by_direction_mₑ": {"in the ab plane": 1.6, "along c": 10}, "electron_density_of_states_mass_mₑ": 4.0, "effective_density_of_conduction_states_at_300_K_per_cm3": 2e+20, "conduction_bottom_at": "near k = (0, 0, 0.75)", "distance_to_the_next_conduction_band_eV": 0.13, "hole_mass_mₑ": 6.1, "hole_masses_by_direction_mₑ": {"in the ab plane": 6.5, "along c": 5.4}, "hole_density_of_states_mass_mₑ": 14, "effective_density_of_valence_states_at_300_K_per_cm3": 1.3e+21, "valence_top_at": "near k = (0.19, 0.23, 0.61)", "distance_to_the_next_valence_band_eV": 0.0}, "structure": {"cell": {"a": 6.024, "c": 26.328}, "sites": [["Na", "3a", 0, 0, 0], ["Tl", "3b", 0, 0, 0.5], ["B", "6c", 0, 0, 0.2462], ["Cl", "6c", 0, 0, 0.176], ["Cl", "18f", 0.0266, 0.3045, 0.2696]], "relaxed_in": "r²SCAN+rVV10", "starting_structure": "a calculated one from the Alexandria database"}, "ground_state": {"method": "r²SCAN+rVV10", "program": "dft", "energy_above_hull_meV_per_atom": 0, "magnetic_order": "none"}, "notes_on_the_results": {"notes": ["HSE06 puts the conduction bottom at zone-boundary point k = (0, 0, 1.5), so the electrons' masses may differ from these."], "on_the_method": {"known_error": "We have no test on bands as narrow as its holes', whose masses depend strongly on the functional, and whose real carriers often hop as small polarons."}}, "run_times": {"this_property": ["r²SCAN+rVV10 single point with band energies, 2 runs (12 atoms, 32 k-points): 3 s (bands at 2 k-points) and 6 s (bands at 35 k-points) on 4 vCPUs (AMD EPYC).", "r²SCAN+rVV10 single point with band energies, 5 runs (12 atoms, 32 k-points): from 5 s (bands at 67 k-points) to 13 s (bands at 320 k-points) on 16 vCPUs (Intel Xeon), summing to 48 s.", "BoltzTraP2, band interpolation and Boltzmann transport (12 atoms, 10 bands, 594 irreducible k-points): 22 s on 4 vCPUs (AMD EPYC).", "Together these used 15 vCPU-minutes."]}}